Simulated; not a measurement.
{"formula": "SmZn3", "space_group": "Pnma", "property": "plasma frequency and Fermi velocity", "method": {"name": "r²SCAN", "program": "Our DFT code and BoltzTraP2 26.3.1", "known_error": "In our tests on 28 metals, its plasma frequencies missed the measured ones by 13% in the median and were mostly too high, most of all in the magnets Fe and FeSn, at 1.7 and 2.6 times the measured."}, "notes": ["BoltzTraP2 interpolated the bands from 2100 irreducible k-points. The sums over the Fermi surface are at 300 K, without spin–orbit coupling. The plasma frequency is Drude's, unscreened. All electrons are taken to have one mean free path λ, which isn't calculated. Correlations that make electrons heavier are left out.", "The remaining notes are on the crystal's structure and ground state.", "Sm is calculated as trivalent, with its 4f electrons held in the core, so their moment and levels are left out. Its PAW file is pslibrary's, regenerated with an added f projector that was set by agreement with VASP."], "values": {"plasma_frequency_eV": 3.42, "rms_fermi_velocity_1e5_m_per_s": 4.21, "resistivity_times_mean_free_path_1e-16_ohm_m2": 18.7, "lowest_plasma_frequency_eV": 3.27, "highest_plasma_frequency_eV": 3.54, "resistivity_times_mean_free_path_along_best_axis_1e-16_ohm_m2": 16.7, "resistivity_times_mean_free_path_along_worst_axis_1e-16_ohm_m2": 21.4}, "structure": {"cell": {"a": 6.689, "b": 4.429, "c": 10.096}, "sites": [["Sm", "4c", 0.218, 0.25, 0.1566], ["Zn", "4c", 0.0893, 0.25, 0.8521], ["Zn", "4c", 0.2751, 0.25, 0.4534], ["Zn", "4c", 0.4654, 0.25, 0.8928]], "relaxed_in": "r²SCAN", "starting_structure": "a calculated one from the Materials Project"}, "ground_state": {"method": "r²SCAN", "program": "our DFT code", "energy_above_hull_meV_per_atom": 0, "magnetic_order_without_4f_moments": "none"}, "notes_on_the_results": {"notes": ["The plasma frequency is 3.54 eV along b, 3.45 along a and 3.27 along c, with a root mean square of 3.42. On their own k-mesh, these sums have 0.47 states per eV and atom at the Fermi level.", "The resistivity times λ is 16.7 × 10⁻¹⁶ Ω m² along b, 18.4 along a and 21.4 along c, with a harmonic mean of 18.7."]}, "run_times": {"this_property": ["Our DFT code, r²SCAN single point with band energies, 9 runs (16 atoms, 168 k-points): from 19 s (bands at 132 k-points) to 2.1 min (bands at 2,100 k-points) on 16 vCPUs (AMD EPYC), summing to 6.1 min.", "BoltzTraP2, band interpolation and Boltzmann transport, 5 runs (16 atoms, 8 bands): from 3 s (132 irreducible k-points) to 31 s (2,100 irreducible k-points) on 4 vCPUs (AMD EPYC), summing to 51 s.", "Together these used 1.7 vCPU-hours."]}}